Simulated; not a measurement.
{"material": "I4/mmm WSi₂(001) on I4/m Ti₅Se₄(110)", "family": "joints between two conductors", "design": {"substrate": "Ti5Se4", "film": "WSi2", "fit": 1}, "method": "One abrupt interface between two stoichiometric slabs in vacuum, at 0 K, with the film strained to the substrate. Indices are on the axes of each space group's standard setting. Each crystal was relaxed beforehand in r²SCAN+rVV10 in VASP. The learned potential PET-MAD ranked its faces and endings, and with D3 chose the arrangement, and but for magnetic metals and some other magnets set the film's thinning and inner displacements and each slab's far face, which DFT holds as they are. r²SCAN+rVV10 in our DFT code (PAW, 480 eV, dipole correction) relaxed up to 6 Å on each side of the interface, and the same atoms of each slab alone, for up to three pairs of endings. The values are those of the pair with the highest work of separation less the cost of its two cuts, which is the potential's less what the bare slabs gain in DFT.", "check_against_measurements": {"summary": "The works were compared with published values for 30 pairs. The 6 pairs of solid elements, whose values rest on estimated surface energies, were 0.27 J/m² off (root mean square), but the 24 of a metal on a carbide, nitride or boride, mostly measured as liquid drops and then raised by 28% (the median by which the solid metals' calculated surface energies exceed their liquids' measured surface tensions), were 1.3 J/m² too high on average, and their differences hardly beat predicting none (1.15 against 1.26 J/m²). The work functions of 41 faces, nearly all of elements, were 0.31 eV off, and 0.11 eV too low on average. Works between other compounds, and the distance, are unchecked. About a fifth of the library was added after this comparison: most of its magnets, ordered alloys and semimetals, every crystal of over 24 atoms, and those with Pr, Nd or a noble gas.", "properties": {"work of separation": {"bar": "missed, with an error in a change of 1.18 J/m², against a bar of 0.45 and 1.44 for predicting no change", "least_change_taken_as_resolved": "1.45 J/m²"}, "contact potential": {"bar": "missed, with an error in a change of 0.41 eV, against a bar of 0.30 and 0.82 for predicting no change", "least_change_taken_as_resolved": "0.45 eV"}}}, "warnings": ["Nothing tests how far the two crystals would react in time, or whether this interface could be grown. Other faces, endings or oxygen contents can give very different values."], "substrate": {"formula": "Ti5Se4", "space_group": "I4/m", "lattice_lengths_A": [9.658, 9.658, 3.485], "face": "(110)", "cells_in_the_ending": 1, "outer_planes_before_relaxing": "TiSe, Se at 0.8 Å, Ti at 1.8 Å, Ti at 2.3 Å", "on_the_relaxed_bare_face": "each element's outermost atom lies at a depth of 0.0 Å for Se and 0.3 Å for Ti", "bare_work_function_eV": 3.61}, "film": {"formula": "WSi2", "space_group": "I4/mmm", "lattice_lengths_A": [3.204, 3.204, 7.795], "face": "(001)", "cells_in_the_ending": 1, "outer_planes_before_relaxing": "Si, W at 1.3 Å, Si at 2.6 Å", "on_the_relaxed_bare_face": "each element's outermost atom lies at a depth of 0.0 Å for Si and 1.4 Å for W", "note": "The lattice lengths are the unstrained crystal's, and the bare levels the strained film's.", "bare_work_function_eV": 4.71}, "fit": "10 cells of WSi₂(001) on 4 of Ti₅Se₄(110), with [120] along [001], in 95.2 Å² and 162 atoms; the film is strained by −2.7% and −4.7% in the plane and +1.5% along its normal", "values": {"work_of_separation_J_per_m2": 1.68, "shortest_distance_across_A": 2.5, "contact_potential_eV": 1.1}, "standard_errors": {}, "definitions": {"work_of_separation_J_per_m2": "The energy to part the interface into two relaxed slabs, with the film still strained.", "shortest_distance_across_A": "The shortest distance between an atom of the substrate and one of the film.", "contact_potential_eV": "The film's work function less the substrate's, on the bare faces that join."}, "search": ["the learned potential PET-MAD, with D3's dispersion, relaxed 32 placings, and has a work of separation of 1.67 J/m² for this one", "Ti₅Se₄ ends, before relaxing and in one cell of its face, in TiSe, Se at 0.8 Å, Ti at 1.8 Å, Ti at 2.3 Å", "WSi₂ ends, before relaxing and in one cell of its face, in Si, W at 1.3 Å, Si at 2.6 Å"], "other_endings": [], "bonding": "shortest distance across 2.50 Å (Si–Ti, the film's atom first); contacts within 1.17 times their covalent radii and 0.7 Å of both atoms' shortest: Si–Ti 9.5 per nm² at 2.50–3.16 Å, Si–Se 3.2 per nm² at 2.52–2.67 Å", "structure": {"cell_A": [[-6.969, 0.0, 0.0], [0.0, -13.658, 0.0], [0.0, 0.0, 38.4]], "symbols": "Se Ti Se Ti Ti Ti Se Ti Se Se Ti Se Ti Ti Ti Se Ti Se Se Ti Se Ti Ti Ti Se Ti Se Se Ti Se Ti Ti Ti Se Ti Se Se Ti Se Ti Ti Ti Se Ti Se Se Ti Se Ti Ti Ti Se Ti Se Se Ti Se Ti Ti Ti Se Ti Se Se Ti Se Ti Ti Ti Se Ti Se Si W Si Si W Si Si W Si Si W Si Si W Si Si W Si Si W Si Si W Si Si W Si Si W Si Si W Si Si W Si Si W Si Si W Si Si W Si Si W Si Si W Si Si W Si Si W Si Si W Si Si W Si Si W Si Si W Si Si W Si Si W Si Si W Si Si W Si Si W Si Si W Si Si W Si", "substrate_atoms": 72, "positions_from_the_learned_potential_A": [[-1.74, -5.37, 7.13], [-1.74, -0.41, 7.43], [-3.49, -2.24, 7.88], [-3.48, -4.58, 8.9], [-1.74, -6.82, 9.41], [-1.74, -2.19, 9.81], [-1.74, -4.56, 10.83], [-3.48, -6.38, 11.56], [-3.48, -1.47, 11.62], [-3.51, -5.38, 13.95], [-3.47, -0.47, 13.97], [-1.73, -2.3, 14.69], [-1.77, -4.67, 15.76], [-3.51, -6.84, 16.18], [-3.49, -2.25, 16.56], [-3.53, -4.6, 17.67], [-1.84, -6.45, 18.7], [-1.7, -1.45, 18.26], [-0.0, -12.2, 7.13], [-0.0, -7.24, 7.43], [-1.74, -9.07, 7.88], [-1.74, -11.41, 8.9], [-6.97, -13.65, 9.41], [-0.0, -9.02, 9.81], [-0.0, -11.39, 10.83], [-1.74, -13.21, 11.56], [-1.74, -8.3, 11.62], [-1.72, -12.21, 13.9], [-1.76, -7.28, 13.97], [-0.02, -9.1, 14.65], [-6.95, -11.45, 15.71], [-1.67, -0.0, 16.1], [-1.74, -9.04, 16.56], [-1.69, -11.41, 17.64], [-6.87, -13.09, 18.67], [-0.0, -8.35, 18.29], [-5.23, -5.37, 7.13], [-5.23, -0.41, 7.43], [-0.0, -2.24, 7.88], [-0.0, -4.58, 8.9], [-5.23, -6.82, 9.41], [-5.23, -2.19, 9.81], [-5.23, -4.56, 10.83], [-0.0, -6.38, 11.56], [-0.0, -1.47, 11.62], [-0.02, -5.39, 13.95], [-6.94, -0.47, 14.0], [-5.23, -2.31, 14.69], [-5.27, -4.69, 15.78], [-0.04, -6.85, 16.18], [-6.95, -2.28, 16.61], [-0.06, -4.64, 17.7], [-5.28, -6.35, 18.76], [-5.21, -1.51, 18.39], [-3.49, -12.2, 7.13], [-3.49, -7.24, 7.43], [-5.23, -9.07, 7.88], [-5.23, -11.41, 8.9], [-3.48, -13.65, 9.41], [-3.48, -9.02, 9.81], [-3.49, -11.39, 10.83], [-5.23, -13.21, 11.56], [-5.23, -8.3, 11.62], [-5.2, -12.21, 13.91], [-5.24, -7.29, 13.99], [-3.48, -9.11, 14.66], [-3.42, -11.49, 15.68], [-5.22, -0.03, 16.13], [-5.23, -9.04, 16.52], [-5.17, -11.41, 17.56], [-3.45, -13.26, 18.12], [-3.53, -8.35, 18.31], [-6.16, -4.66, 31.27], [-4.07, -3.98, 29.89], [-6.16, -4.66, 28.64], [-4.07, -3.98, 27.31], [-6.16, -4.66, 25.99], [-4.07, -3.98, 24.67], [-6.16, -4.68, 23.34], [-4.07, -3.98, 22.11], [-6.11, -4.7, 20.67], [-0.58, -7.39, 31.27], [-5.47, -6.71, 29.89], [-0.59, -7.4, 28.64], [-5.47, -6.71, 27.31], [-0.59, -7.39, 25.99], [-5.46, -6.71, 24.67], [-0.57, -7.39, 23.35], [-5.45, -6.71, 22.06], [-0.53, -7.35, 20.74], [-3.37, -6.03, 31.27], [-1.28, -5.35, 29.89], [-3.38, -6.03, 28.64], [-1.28, -5.35, 27.31], [-3.38, -6.03, 25.99], [-1.28, -5.35, 24.67], [-3.37, -6.03, 23.35], [-1.29, -5.34, 22.06], [-3.42, -6.0, 20.71], [-6.16, -11.49, 31.27], [-4.07, -10.81, 29.89], [-6.16, -11.49, 28.64], [-4.07, -10.81, 27.31], [-6.16, -11.49, 25.99], [-4.07, -10.81, 24.66], [-6.16, -11.49, 23.34], [-4.08, -10.8, 22.04], [-6.19, -11.51, 20.66], [-1.98, -10.12, 31.27], [-6.86, -9.44, 29.89], [-1.98, -10.13, 28.64], [-6.86, -9.44, 27.31], [-1.98, -10.13, 25.99], [-6.86, -9.44, 24.67], [-1.98, -10.14, 23.34], [-6.86, -9.45, 22.08], [-1.96, -10.13, 20.75], [-4.76, -8.76, 31.27], [-2.68, -8.08, 29.89], [-4.77, -8.76, 28.64], [-2.68, -8.08, 27.31], [-4.77, -8.76, 25.99], [-2.68, -8.08, 24.67], [-4.76, -8.76, 23.34], [-2.65, -8.07, 22.1], [-4.76, -8.72, 20.75], [-0.58, -0.56, 31.27], [-5.47, -13.54, 29.89], [-0.59, -0.57, 28.64], [-5.47, -13.54, 27.31], [-0.59, -0.56, 25.99], [-5.47, -13.53, 24.68], [-0.59, -0.58, 23.36], [-5.48, -13.53, 22.09], [-0.59, -0.62, 20.76], [-3.37, -12.86, 31.27], [-1.28, -12.18, 29.89], [-3.38, -12.86, 28.64], [-1.28, -12.18, 27.31], [-3.38, -12.86, 25.99], [-1.29, -12.18, 24.67], [-3.38, -12.85, 23.33], [-1.29, -12.19, 22.08], [-3.39, -12.85, 20.66], [-1.98, -3.29, 31.27], [-6.86, -2.61, 29.89], [-1.98, -3.3, 28.64], [-6.86, -2.61, 27.31], [-1.98, -3.3, 25.99], [-6.86, -2.62, 24.67], [-1.98, -3.3, 23.35], [-6.86, -2.64, 22.08], [-1.98, -3.3, 20.74], [-4.76, -1.93, 31.27], [-2.68, -1.25, 29.89], [-4.77, -1.93, 28.64], [-2.68, -1.25, 27.31], [-4.77, -1.93, 25.99], [-2.68, -1.24, 24.67], [-4.78, -1.93, 23.38], [-2.69, -1.25, 22.11], [-4.79, -1.93, 20.82]], "relaxed_positions_A": [[-1.74, -5.37, 7.13], [-1.74, -0.41, 7.43], [-3.49, -2.24, 7.88], [-3.48, -4.58, 8.9], [-1.74, -6.82, 9.41], [-1.74, -2.19, 9.81], [-1.74, -4.56, 10.83], [-3.48, -6.38, 11.56], [-3.48, -1.47, 11.62], [-3.52, -5.36, 13.95], [-3.49, -0.43, 13.96], [-1.75, -2.24, 14.71], [-1.79, -4.62, 15.78], [-3.52, -6.8, 16.23], [-3.53, -2.24, 16.57], [-3.55, -4.56, 17.67], [-1.79, -6.27, 18.8], [-1.74, -1.42, 18.31], [-0.0, -12.2, 7.13], [-0.0, -7.24, 7.43], [-1.74, -9.07, 7.88], [-1.74, -11.41, 8.9], [-6.97, -13.65, 9.41], [-0.0, -9.02, 9.81], [-0.0, -11.39, 10.83], [-1.74, -13.21, 11.56], [-1.74, -8.3, 11.62], [-1.74, -12.16, 13.91], [-1.76, -7.24, 13.96], [-0.04, -9.05, 14.69], [-6.97, -11.43, 15.74], [-1.68, 0.02, 16.13], [-1.77, -8.99, 16.63], [-1.72, -11.41, 17.64], [-6.94, -13.07, 18.69], [-0.01, -8.28, 18.33], [-5.23, -5.37, 7.13], [-5.23, -0.41, 7.43], [-0.0, -2.24, 7.88], [-0.0, -4.58, 8.9], [-5.23, -6.82, 9.41], [-5.23, -2.19, 9.81], [-5.23, -4.56, 10.83], [0.0, -6.38, 11.56], [0.0, -1.47, 11.62], [-0.03, -5.34, 13.95], [-6.98, -0.42, 13.98], [-5.26, -2.25, 14.7], [-5.28, -4.64, 15.78], [-0.05, -6.8, 16.2], [-6.98, -2.23, 16.62], [-0.06, -4.6, 17.68], [-5.34, -6.26, 18.82], [-5.25, -1.48, 18.39], [-3.49, -12.2, 7.13], [-3.49, -7.24, 7.43], [-5.23, -9.07, 7.88], [-5.23, -11.41, 8.9], [-3.48, -13.65, 9.41], [-3.48, -9.02, 9.81], [-3.49, -11.39, 10.83], [-5.23, -13.21, 11.56], [-5.23, -8.3, 11.62], [-5.23, -12.17, 13.93], [-5.26, -7.25, 13.97], [-3.48, -9.04, 14.7], [-3.45, -11.41, 15.72], [-5.28, 0.02, 16.15], [-5.24, -9.02, 16.55], [-5.21, -11.4, 17.6], [-3.48, -13.19, 18.2], [-3.53, -8.25, 18.39], [-6.11, -4.66, 31.35], [-4.02, -3.98, 29.97], [-6.11, -4.67, 28.72], [-4.02, -3.98, 27.39], [-6.12, -4.67, 26.07], [-4.02, -3.98, 24.74], [-6.11, -4.67, 23.41], [-4.0, -3.95, 22.18], [-6.06, -4.66, 20.69], [-0.53, -7.4, 31.35], [-5.42, -6.72, 29.97], [-0.54, -7.4, 28.72], [-5.42, -6.72, 27.39], [-0.54, -7.4, 26.07], [-5.41, -6.72, 24.74], [-0.52, -7.4, 23.42], [-5.41, -6.7, 22.1], [-0.45, -7.3, 20.76], [-3.32, -6.03, 31.35], [-1.24, -5.35, 29.97], [-3.33, -6.03, 28.72], [-1.24, -5.35, 27.39], [-3.33, -6.03, 26.07], [-1.23, -5.35, 24.74], [-3.31, -6.02, 23.43], [-1.24, -5.36, 22.15], [-3.4, -5.93, 20.76], [-6.11, -11.49, 31.35], [-4.02, -10.81, 29.97], [-6.11, -11.5, 28.72], [-4.02, -10.81, 27.39], [-6.12, -11.49, 26.07], [-4.02, -10.81, 24.71], [-6.11, -11.48, 23.39], [-4.04, -10.8, 22.05], [-6.2, -11.54, 20.67], [-1.93, -10.13, 31.35], [-6.81, -9.45, 29.97], [-1.93, -10.13, 28.72], [-6.81, -9.45, 27.39], [-1.93, -10.13, 26.07], [-6.81, -9.45, 24.72], [-1.94, -10.13, 23.38], [-6.81, -9.44, 22.11], [-1.89, -10.17, 20.74], [-4.72, -8.76, 31.35], [-2.63, -8.08, 29.97], [-4.72, -8.77, 28.72], [-2.63, -8.08, 27.39], [-4.72, -8.76, 26.07], [-2.63, -8.08, 24.72], [-4.71, -8.76, 23.39], [-2.59, -8.04, 22.13], [-4.7, -8.67, 20.76], [-0.53, -0.57, 31.35], [-5.42, -13.54, 29.97], [-0.54, -0.57, 28.72], [-5.42, -13.54, 27.39], [-0.54, -0.57, 26.07], [-5.42, -13.53, 24.73], [-0.55, -0.58, 23.42], [-5.44, -13.54, 22.14], [-0.56, -0.61, 20.81], [-3.32, -12.86, 31.35], [-1.24, -12.18, 29.97], [-3.33, -12.86, 28.72], [-1.24, -12.18, 27.39], [-3.33, -12.86, 26.07], [-1.24, -12.18, 24.72], [-3.34, -12.86, 23.38], [-1.24, -12.21, 22.14], [-3.32, -12.85, 20.69], [-1.93, -3.3, 31.35], [-6.81, -2.62, 29.97], [-1.93, -3.3, 28.72], [-6.81, -2.62, 27.39], [-1.93, -3.3, 26.07], [-6.82, -2.62, 24.73], [-1.93, -3.31, 23.41], [-6.83, -2.66, 22.09], [-1.9, -3.49, 20.61], [-4.72, -1.93, 31.35], [-2.63, -1.25, 29.97], [-4.72, -1.94, 28.72], [-2.63, -1.25, 27.39], [-4.72, -1.93, 26.07], [-2.64, -1.25, 24.72], [-4.75, -1.92, 23.44], [-2.66, -1.28, 22.13], [-4.79, -1.95, 20.82]], "largest_force_eV_per_A": 0.058}, "run_times": ["structure search with the learned potential PET-MAD and D3 (162 atoms): 240 s on 16 vCPUs (AMD EPYC).", "r²SCAN+rVV10 relaxation of a slab in our DFT code, 3 runs (72 to 162 atoms): 86 to 504 s each on 16 vCPUs (Intel Xeon).", "r²SCAN+rVV10 single point of a slab in our DFT code (162 atoms): 240 s on 60 vCPUs (AMD EPYC).", "r²SCAN+rVV10 single point of a slab in our DFT code, 2 runs (72 to 90 atoms): 144 to 197 s each on 16 vCPUs (Intel Xeon)."]}